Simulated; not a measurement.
{"formula": "Tl2AgMnBr6", "space_group": "C2/m", "property": "electric field gradients and quadrupole couplings", "method": {"name": "r²SCAN+U+rVV10 (U = 1.7 eV on Mn)", "program": "dft", "known_error": "In our tests on 74 crystals, none a known magnet or with a U, 83 quadrupole couplings lay typically 10% from the measured ones, but small ones can be far off, and in four salts with nearly degenerate d orbitals Fe's Mössbauer splittings were mostly 1.6 to 3 times too large."}, "notes": ["The gradients are for atoms at rest. Vzz is the tensor's principal value of largest size. A coupling is the size of eQVzz/h, for the isotope's tabulated quadrupole moment Q (Stone, IAEA, INDC(NDS)-0833, 2021). A site's number counts its element's sites in the structure's order.", "Spin–orbit coupling is left out, which can move the gradients at and beside Tl. In our tests it moved some heavy elements' by next to nothing, and Bi's in Bi₂Se₃ by over half.", "We haven't compared a gradient at Tl with measurement, so the known error doesn't cover it.", "The gradients are those of the magnetic state, whose order, uneven filling of the orbitals or slight distortion can give a site a gradient or an asymmetry that the structure's symmetry forbids. Where it makes a site's atoms differ, the largest is given. An NQR line leaves out the hyperfine field of that order, which would split it.", "The remaining notes are on the crystal's structure and ground state.", "r²SCAN+U+rVV10 can choose the wrong magnetic order, or give one to a crystal that really has none."], "caution": "Some of these results are doubtful; see the notes after them.", "structure": {"cell": {"a": 12.706, "b": 7.374, "c": 7.601, "beta": 125.64}, "sites": [["Tl", "4i", 0.2482, 0, 0.7397], ["Ag", "2a", 0, 0, 0], ["Mn", "2d", 0, 0.5, 0.5], ["Br", "4i", 0.253, 0, 0.1823], ["Br", "8j", 0.0382, 0.2551, 0.2988]], "relaxed_in": "r²SCAN+U+rVV10 (U = 1.7 eV on Mn)", "starting_structure": "a calculated one from the Open Quantum Materials Database"}, "values": {"sites": {"Tl": {"Vzz_1e21_V_per_m2": -3.93, "asymmetry": 0.19}, "Ag": {"Vzz_1e21_V_per_m2": -0.59, "asymmetry": 0.08}, "Mn": {"Vzz_1e21_V_per_m2": null}, "Br1": {"Vzz_1e21_V_per_m2": 30.4, "asymmetry": 0.1, "Vzz_axis": "towards a neighbouring Ag", "isotope": "79Br", "quadrupole_coupling_size_MHz": 227, "highest_NQR_line_MHz": 114}, "Br2": {"Vzz_1e21_V_per_m2": 28.6, "asymmetry": 0.02, "Vzz_axis": "along its bonds to Ag and Mn", "isotope": "79Br", "quadrupole_coupling_size_MHz": 213, "highest_NQR_line_MHz": 107}}}, "ground_state": {"method": "r²SCAN+U+rVV10", "program": "dft", "energy_above_hull_meV_per_atom": 33, "magnetic_order": "ferromagnetic"}, "notes_on_the_results": {"notes": ["In 10²¹ V/m², Vzz comes out as −0.31 (asymmetry 0.39) at Mn. That isn't given as a value, since it changes much with the k-points.", "By Löwdin's projections, Br1's p orbital along the axis of Vzz holds 1.69 electrons, and the two across it 1.88 each on average; Br2's p orbital along the axis of Vzz holds 1.70 electrons, and the two across it 1.87 each on average. These counts move charge from anions to cations, so they compare only between sites with like neighbours, and to about 0.03 electron. In our tests an imbalance of under 0.2 electron followed the gradient poorly.", "At Tl and Ag, a coarser mesh of k-points may change the gradient by up to a quarter, or by 0.04 × 10²¹ V/m² where it is small.", "The remaining notes are on the crystal's structure and ground state.", "The electrons with a U may settle in several states, and this is the lowest that a search found in this cell.", "The crystal comes out as a metal with its U, which suits insulators: a U favours moments, and an order of charges or orbitals that would open a gap can be missed."]}, "run_times": {"this_property": ["r²SCAN+U+rVV10 single point with electric field gradients, 2 runs (10 atoms, spin-polarised): 95 s (9×9×9 k-mesh) and 3.0 min (11×11×11 k-mesh) on 16 vCPUs (Intel Xeon).", "r²SCAN+U+rVV10 single point (10 atoms, 300 k-points, spin-polarised): 58 s on 16 vCPUs (Intel Xeon).", "Together these used 88 vCPU-minutes."]}}